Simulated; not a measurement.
{"formula": "La2AgAu4Al3", "space_group": "P-4m2", "property": "orbital make-up of the electronic states", "method": {"name": "r²SCAN, with Löwdin's projections of the states", "program": "our DFT code", "known_error": "In our tests on 61 crystals, our DFT code and VASP agreed within 0.05 eV on a centre and 1 point on a share nine times in ten, but another choice of orbitals often changes a share by 10 to 60% of itself, and typically moves a centre by 0.1 eV, or by 0.3 for an early metal's d and 0.7 for a metal's p."}, "notes": ["Our DFT code projects the states on free atoms' orbitals, made orthogonal by Löwdin's method, and our own script averages over energy, so counts and shares are approximate.", "A shell's centre is the mean energy of the middle 80% of its filled states, over all its element's atoms, and its marks are the means around their 10% and 90% points. Its count includes its share of the bonds, so a formally empty shell has one too.", "Energies are from the Fermi level, and states are counted down to −12 eV, or −17 for La 5d and Al 3p. A shell may have gaps between its marks, so its centre is a mean and needn't be a level. Weight in a distant band can pull a mark far out, and the centre too.", "Densities of states are of both spins, and are converged to about 5%, except beside narrow peaks and in dips. Those at the Fermi level are averaged over about 0.1 eV, so beside a steep edge they take in its tail.", "The rest of the states lies in shells that aren't named, such as most elements' outer s, or in no orbital, as between the atoms. Most metals' empty p shells aren't projected on, so their neighbours' counts and shares take in part of that weight.", "The d shell of La is wide enough to take in part of the neighbours' states, so its weight in the filled states and at the Fermi level can be too high.", "The f shell of La is empty in the free atom, so its count is mixed in from other states, and its weight in the filled states and at the Fermi level depends much on the projection.", "These states are calculated without spin–orbit coupling, which would split Au 5d."], "structure": {"cell": {"a": 4.499, "c": 10.531}, "sites": [["La", "2g", 0, 0.5, 0.249], ["Ag", "1a", 0, 0, 0], ["Au", "1c", 0.5, 0.5, 0.5], ["Au", "1d", 0, 0, 0.5], ["Au", "2g", 0, 0.5, 0.8589], ["Al", "1b", 0.5, 0.5, 0], ["Al", "2g", 0, 0.5, 0.6221]], "relaxed_in": "r²SCAN", "starting_structure": "a calculated one from the Alexandria database"}, "values": {"filled_shells": {"La 5d": {"electrons_per_atom": 2.1, "centre_eV": -2.38, "lower_mark_eV": -6.5, "upper_mark_eV": -0.2}, "La 4f": {"electrons_per_atom": 0.2, "centre_eV": -1.88, "lower_mark_eV": -5.6, "upper_mark_eV": -0.1}, "Ag 4d": {"electrons_per_atom": 9.8, "centre_eV": -4.92, "lower_mark_eV": -6.1, "upper_mark_eV": -3.4}, "Au 5d": {"electrons_per_atom": 9.6, "centre_eV": -5.21, "lower_mark_eV": -6.3, "upper_mark_eV": -3.8}, "Al 3p": {"electrons_per_atom": 2.4, "centre_eV": -2.88, "lower_mark_eV": -6.4, "upper_mark_eV": -0.3}}, "states_at_the_fermi_level_per_eV_per_atom": 0.53, "mean_states_per_eV_per_atom_in_ranges_from_the_fermi_level": {"−1.5 to 0 eV": 0.5, "−0.3 to 0 eV": 0.64, "0 to 0.3 eV": 0.63, "0 to 1.5 eV": 0.46}, "shares_at_the_fermi_level_percent": {"La 5d": 37, "Al 3p": 35, "Au 5d": 7, "La 4f": 4, "Ag 4d": 1, "the rest": 15}, "states_at_the_fermi_level_per_eV_per_atom_of_its_element": {"La 5d": 0.99, "La 4f": 0.097, "Ag 4d": 0.073, "Au 5d": 0.099, "Al 3p": 0.63}}, "ground_state": {"method": "r²SCAN", "program": "our DFT code", "energy_above_hull_meV_per_atom": 53, "magnetic_order": "none"}, "notes_on_the_results": {"notes": ["Within 1.5 eV of the Fermi level the density of states, per eV and atom and averaged over about 0.1 eV, is highest (0.73) at +0.25 eV. Within 1.5 eV of the Fermi level it is lowest (0.29) at the lower end of that range."]}, "run_times": {"this_property": ["Our DFT code, r²SCAN single point with density of states (10 atoms, 256 k-points, 1,575-point k-mesh for the density of states): 29 s on 16 vCPUs (AMD EPYC)."]}}